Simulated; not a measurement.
{"formula": "BeInCl3", "space_group": "C2/m", "property": "spin–orbit splittings at the band edges", "method": {"name": "r²SCAN with spin–orbit coupling", "program": "dft", "known_error": "In our tests on 11 semiconductors with no atom heavier than tellurium, r²SCAN's split-off energies were typically 5% under the measured ones (in Carrier and Wei, arXiv:cond-mat/0403409), while its gaps are usually too narrow, and its spin splittings have had only one test against measurement (Sakano et al., arXiv:1205.3005)."}, "notes": ["The bands, and so the gap, were made self-consistent with spin–orbit coupling, with no atom moved.", "The crystal has an inversion, which with time reversal keeps every level twofold, so no band's spins are split.", "Coordinates of k are in the reciprocal axes of the conventional cell.", "The remaining notes are on the crystal's structure and ground state.", "The gap of a halide in r²SCAN+rVV10 is typically 25 to 35% too narrow, by our tests."], "caution": "The crystal's structure or ground state is in some doubt; see the notes after the results.", "values": {"r²SCAN_gap_without_the_coupling_eV": 3.38, "r²SCAN_gap_with_the_coupling_eV": 3.35, "valence_top_at": "zone-boundary point k = (1, 0, 0)", "conduction_bottom_at": "zone-boundary point k = (1, 0, 0)", "valence_spin_splitting_meV": 0, "valence_spin_splitting_coefficient_α_eV_Å": 0, "conduction_spin_splitting_meV": 0, "conduction_spin_splitting_coefficient_α_eV_Å": 0}, "structure": {"cell": {"a": 10.652, "b": 8.75, "c": 5.187, "beta": 92.33}, "sites": [["Be", "4g", 0, 0.156, 0], ["In", "4i", 0.327, 0, 0.2227], ["Cl", "4i", 0.1009, 0, 0.7894], ["Cl", "8j", 0.1141, 0.2809, 0.225]], "relaxed_in": "r²SCAN+rVV10", "starting_structure": "a guess, made by putting other elements into another crystal's structure, and relaxing or resizing it with learned potentials"}, "ground_state": {"method": "r²SCAN+rVV10", "program": "dft", "energy_above_hull_meV_per_atom": 0, "magnetic_order": "none"}, "notes_on_the_results": {"notes": ["Without the coupling, neither edge is a threefold level that lies clear of the other bands, so no split-off energy is given.", "The remaining notes are on the crystal's structure and ground state.", "Learned potentials relaxed some other structures of this formula and put them higher, and DFT didn't calculate them, so one may still be lower."]}, "run_times": {"this_property": ["r²SCAN single point, 2 runs (10 atoms): 12 s (48 k-points) and 25 s (180 k-points) on 4 vCPUs (Intel Xeon).", "r²SCAN single point with band energies (10 atoms, 48 k-points, bands at 87 k-points): 9 s on 16 vCPUs (Intel Xeon).", "r²SCAN single point with band energies (10 atoms, 48 k-points, bands at 5 k-points): 13 s on 4 vCPUs (Intel Xeon).", "r²SCAN+SOC single point with band energies (10 atoms, 48 k-points, with a search for the band edges over many further k-points): 6 s on 16 vCPUs (AMD EPYC).", "Together these used 7.3 vCPU-minutes."]}}